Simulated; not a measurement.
{"formula": "Cu2CdSiSe2.5S1.5", "space_group": "Pmn2_1", "property": "random alloy", "of": {"alloy": "Cu2CdSi(Se1-xSx)4", "x": 0.375}, "method": {"name": "r²SCAN on a special quasirandom cell of 96 atoms, at 0 K and without the entropy of mixing; the gap is HSE06's without spin–orbit coupling, self-consistent on one k-point, plus what a dense mesh adds in the end members, and with degenerate band edges averaged", "program": "The DFT code, and icet 4.0 for the arrangement", "known_error": "In our tests on 80 compounds of Cu or Ag, HSE06 missed the measured gap by 0.35 eV on average, and was usually too narrow; in 15 alloys, mostly of tetrahedral semiconductors, its bowing was 0.2 eV off on average."}, "notes": ["The distances are means over each shared site's 4 nearest atoms.", "S is spread evenly over 3 kinds of site, though real atoms may prefer one.", "The formation energy is relative to fcc Cu, hcp Cd, diamond Si, trigonal Se and orthorhombic S₈."], "values": {"band_gap_eV": 1.82, "band_gap_with_spin_orbit_eV": 1.81, "gap_type": "direct", "valence_top_at": "Γ", "conduction_bottom_at": "Γ", "bowing_at_this_x_eV": 0.18, "end_members_gaps_in_this_structure_eV": {"Cu2CdSiSe4": 1.57, "Cu2CdSiS4": 2.34}, "mixing_energy_meV_per_atom": 7.1, "interaction_parameter_eV_per_shared_site": 0.06, "formation_energy_eV_per_atom": -0.53, "density_g_per_cm3": 5.04, "volume_Å3_per_atom": 21.12, "volume_above_vegards_law_percent": -0.1, "mean_nearest_neighbour_distances_Å": {"Cu–Se": 2.42, "Cu–S": 2.3, "Cd–Se": 2.65, "Cd–S": 2.58, "Si–Se": 2.29, "Si–S": 2.16}}, "structure": {"cell": {"a": 7.864, "b": 6.664, "c": 6.448}, "sites": [["Cu", "4b", 0.2526, 0.1753, 0], ["Cd", "2a", 0, 0.6528, 0.0032], ["Si", "2a", 0, 0.3215, 0.5073], [{"Se": 0.625, "S": 0.375}, "2a", 0, 0.2921, 0.1596], [{"Se": 0.625, "S": 0.375}, "2a", 0, 0.6452, 0.5982], [{"Se": 0.625, "S": 0.375}, "4b", 0.226, 0.1583, 0.635]], "relaxed_in": "r²SCAN", "starting_structure": "one between the relaxed Cu2CdSiSe4 and Cu2CdSiS4, both begun in the structure of Cu2CdSiSe4, which is a calculated one from the Materials Project"}, "ground_state": {"method": "r²SCAN", "program": "dft", "energy_above_hull_meV_per_atom": 12}, "notes_on_the_results": {"notes": ["Among measured and predicted phases the hull is of Cu2CdSiSe4 (Pmn2_1), Cu5Si2S7 (C2), Cd4SiSe6 (Cc), Cu4Si (P2_13) and CdSe (P6_3mc), and lies 5 meV per atom below the end members in this structure, from which the mixing energy is taken.", "The structure is the supercell's average, in Cu2CdSiSe4's symmetry, and the atoms lie up to 0.23 Å from its sites. A learned potential took the relaxation's first steps, and DFT finished it.", "The Cu₅Si₂S₇ on the hull lies 8 meV per atom below a measured form, which is in space group Cc (COD 2107232)."]}, "run_times": {"this_property": ["r²SCAN single point, 3 runs (16 atoms): from 34 s (120 k-points) to 53 s (128 k-points) on 4 vCPUs (AMD EPYC), summing to 2.1 min.", "r²SCAN relaxation (16 atoms, 54 k-points, 5 steps): 16 s on 16 vCPUs (AMD EPYC).", "r²SCAN single point with band energies (16 atoms, 72 k-points, bands at 93 k-points): 30 s on 16 vCPUs (AMD EPYC).", "r²SCAN single point with band energies (16 atoms, 72 k-points, bands at 4 k-points): 37 s on 4 vCPUs (AMD EPYC).", "The learned potential PET-MAD, first guess at the structure, which DFT may not use (16 atoms): 21 s on 4 vCPUs (Intel Xeon).", "r²SCAN single point, 4 runs (16 atoms): from 32 s (36 k-points, spin-polarised) to 38 s (48 k-points) on 4 vCPUs, summing to 2.3 min.", "r²SCAN relaxation (16 atoms, 36 k-points, 5 steps): 26 s on 4 vCPUs (Intel Xeon).", "r²SCAN relaxation (96 atoms, 2×2×2 k-mesh, 4 steps): 2.4 min on 16 vCPUs (Intel Xeon).", "r²SCAN single point with band energies, 2 runs: 20 s (16 atoms, 36 k-points, bands at 72 k-points) and 28 s (96 atoms, 1 k-point, bands at 2 k-points) on 16 vCPUs (Intel Xeon).", "r²SCAN single point with band energies, 3 runs (16 atoms): from 13 s to 19 s (both of those: 6 k-points, bands at 2 k-points) on 4 vCPUs (Intel Xeon), summing to 51 s.", "The learned potential PET-MAD, relaxations of the shaken end members, with the choice of their supercell (96 atoms): 57 s on 4 vCPUs (AMD EPYC).", "HSE06 single point with band energies, 4 runs (16 atoms, bands at 2 k-points): from 24 s (6 k-points) to 87 s (54 k-points) on 16 vCPUs (Intel Xeon), summing to 3.5 min.", "icet and the learned potential PET-MAD, search for a special quasirandom structure, and its relaxation to start DFT from (96 atoms): 73 s on 4 vCPUs (Intel Xeon).", "r²SCAN+SOC single point with band energies, 2 runs (16 atoms, 6 k-points, bands at 2 k-points): 42 to 61 s each on 4 vCPUs (Intel Xeon).", "HSE06 single point with unfolded bands (96 atoms, 1 k-point, bands at 2 k-points): 34 min on 32 vCPUs (Intel Xeon).", "Together these used 21 vCPU-hours.", "Its runs, timed or not, include those on its pure end members."]}}